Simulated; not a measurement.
{"formula": "La2W2N5", "space_group": "P4/mmm", "property": "Bader charges", "method": {"name": "r²SCAN, with Bader's analysis of the density", "program": "our DFT code", "known_error": "In our tests on over 100 crystals, our DFT code's and VASP's mean charges of an element differed by 0.01 e in the median, and by about 0.3 e at most, in perchlorates, where our DFT code's match a calculation with all the electrons."}, "notes": ["Sites are numbered by element in the order of the structure's list, and are given only where an element's atoms differ by 0.05 e or more.", "A Bader charge is not an oxidation state: in a salt it's usually smaller, and in an alloy it also counts how the atoms share the space.", "Our own script averages the atoms' charges, and gives any maximum of the density on a bond between two like atoms of a non-metal or metalloid to those atoms.", "Electrons between the atoms, as in an electride, count as an atom's unless the density has a maximum there.", "The values leave out spin–orbit coupling."], "structure": {"cell": {"a": 4.01, "c": 7.61}, "sites": [["La", "1a", 0, 0, 0], ["La", "1b", 0, 0, 0.5], ["W", "2h", 0.5, 0.5, 0.2527], ["N", "1c", 0.5, 0.5, 0], ["N", "4i", 0, 0.5, 0.27]], "relaxed_in": "r²SCAN", "starting_structure": "a calculated one from the Alexandria database"}, "values": {"mean_charges_e": {"La": 1.9, "W": 2.07, "N": -1.59}, "charges_of_unlike_sites_e": {"La1": 1.97, "La2": 1.84, "N1": -1.49, "N2": -1.61}, "mean_basin_volumes_Å3": {"La": 18.1, "W": 12.4, "N": 12.3}}, "ground_state": {"method": "r²SCAN", "program": "our DFT code", "energy_above_hull_meV_per_atom": 5, "magnetic_order": "none"}, "run_times": {"this_property": ["Our DFT code, r²SCAN single point with Bader charges (9 atoms, 720 k-points): 22 s on 4 vCPUs (AMD EPYC)."]}}